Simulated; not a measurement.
{"step": "ZrCpCl3* + Al(CH3)2* → ZrCpCl2* + Al(CH3)2Cl*", "abbreviations": {"Cp": "cyclopentadienyl, C5H5"}, "face": "D0₂₃-ZrAl₃(110)", "about": "Part of a network of reactions for the thermal atomic layer deposition of ZrAl3 on itself. The slab was cut from the crystal at rev-vdW-DF2's lattice (a = 4.007, c = 17.296 Å), and is 8.6 Å thick, with its lowest 57% of atoms held and Al outermost. In rev-vdW-DF2 it had the lowest surface energy of 26 endings of 5 low-index faces that aren't polar, each in its smallest cell, at chemical potentials midway between those of the film's equilibria with its two neighbouring solids. In rev-vdW-DF2's tests of this slab with Cl, CO and an adatom, a finer k-mesh than the energies' moved an energy of adsorption by up to 0.03 eV (1.9%), a wider cell (where the site was the same) by 0.01 eV (0.7%), and more held layers by 0.05 eV (3.6%), where the percentages are of those energies' mean size. The film is taken to be this form of the crystal, though it may grow in another, or be amorphous.", "method": "Plane-wave PAW DFT in our DFT code. rev-vdW-DF2 made the structures and vibrations, from starts that learned potentials proposed, and r²SCAN+rVV10, optB88-vdW and RPBE are single points on those structures. optB88-vdW is close kin to rev-vdW-DF2, so their agreement shows little, and RPBE has no dispersion, so it binds large fragments too weakly. A star marks what is adsorbed. Each fragment is alone in its cell on a clean face, where a film that grows is crowded and rough. Energies are electronic, with no zero-point energy unless they say so. The slab is Al110Zr30, with its lowest 80 atoms held, in a cell of 2.45 nm² by 27.5 Å, with a dipole correction. Its k-mesh is 2×2 shifted for structures and 2×2 shifted for energies, which are extrapolated from a Gaussian smearing of 0.2 eV. Each energy had a search for lower electronic states. rev-vdW-DF2's also tested for a magnet, and the other methods have spin only where it found one. Wavenumbers are with the slab held still, so by the reduced mass the stretch of a bond to one of its atoms is too low, by up to about half where that atom is much the lighter. Reactants and products are each at their lowest found, and apart, from runs that aren't among those timed here. For a metal complex that any cycle doses, a whole silane, H2, O2, O3 and N2O, that is only among the forms in which it lands from the gas. Atoms count as bonded within 1.22 times the sum of their covalent radii plus 0.1 Å, and hollows of different stacking aren't told apart.", "search": "The learned potential PET-MAD began 18 scans and 40 guesses with the bonds half made, and refined the lowest, which it also tried at 24 other places. Another learned potential climbed from 32 copies of the lowest tops. DFT tried 4 of the lowest paths, and a lower one may exist. Moves between sites and conformers are taken to be faster than the step. One calculator jumped between all these structures, which is the likely cause of any warning on its trajectory's energy.", "known_errors": ["Against 15 barriers of small molecules on Ru, Rh, Ir and NiAl, derived from measurements (three are those of functionals that match molecular beams, one of them RPBE), the mean absolute error was 0.41 eV (46% of the mean size) in rev-vdW-DF2, 0.50 (55%) in r²SCAN+rVV10, 0.35 (39%) in optB88-vdW and 0.16 (18%) in RPBE. On average rev-vdW-DF2 put the 7 from the gas 0.56 eV (77%) too low, the 5 splittings on the surface 0.29 eV (31%) too low and the 3 recombinations 0.28 eV (22%) too high. In rev-vdW-DF2, 29 differences between them of over 0.2 eV (0.87 on average) were 58% off, and 86% had the right sign. So rev-vdW-DF2 missed our pass mark (0.2 eV and 25%, with differences under 50% off and 85% right in sign). RPBE met it. Trends between faces are barely tested. No measured case had a halogen, a precursor or a large ligand, or was on Mo or a silicide.", "In all 26 whole reactions that were checked against tabulated enthalpies (of metal halides, carbonyls and RuO₄), all four methods put the way from the gaseous precursor to the film too far uphill, by a mean 1.6 to 1.9 eV a molecule (47% to 57% of the mean size). Their spread doesn't show this error, and how it's shared among the steps is unknown.", "A random 162 steps were searched again on PET-MAD alone, about three times as hard and from another seed. In rev-vdW-DF2 its top was over 0.1 eV lower (about 14% of a typical barrier) in 24, and that much higher in 11. Only 10 of the lower ones were converged saddles that lead to the products, and those were at most 0.5 eV lower.", "As a test of the program alone, VASP made r²SCAN+rVV10 single points on the same structures for 1099 steps of smaller fragments without spin. Its barriers differed from our DFT code's by a mean 0.004 eV (0.6% of their mean size), and by at most 0.03."], "outcome": "The top is a saddle that was converged on DFT's forces, with a negative curvature along its mode. DFT relaxations from its two sides gave the structures before and after it. Those could stop at 0.05 eV/Å, so either may be a shelf and no true minimum.", "top_above_the_reactants_eV": {"rev-vdW-DF2": 0.16, "r²SCAN+rVV10": 0.19, "optB88-vdW": 0.12, "RPBE": 0.23, "range": "0.11 eV, 63% of their mean size (0.07 eV without RPBE)"}, "reaction_energy_eV": {"rev-vdW-DF2": -0.53, "r²SCAN+rVV10": -0.56, "optB88-vdW": -0.52, "RPBE": -0.59, "range": "0.07 eV, 13% of their mean size (0.04 eV without RPBE)", "signs": "agree"}, "rates": {"about": "By transition-state theory, at kT/h over the highest in free energy of the top and the two sides, with no tunnelling, diffusion or count of equivalent paths. Where two fragments meet, a constant is per site, and is to be multiplied by both coverages. The adsorbate's atoms vibrate harmonically on a rigid slab, with imaginary modes and those under 50 cm⁻¹ raised to that, which understates the entropy of what is loosely bound.", "°C": [200, 300, 400], "forward": {"rev-vdW-DF2_zero_point_change_to_the_top_eV": 0.0, "rev-vdW-DF2_prefactor_over_the_top_at_300_°C_per_s": "9.1e+11", "log10_rate_constant_per_s": {"rev-vdW-DF2": [10.2, 10.5, 10.7], "r²SCAN+rVV10": [9.9, 10.3, 10.5], "optB88-vdW": [10.6, 10.8, 11.0], "RPBE": [9.4, 9.9, 10.2], "range": [1.2, 0.9, 0.8], "range_without_RPBE": [0.7, 0.5, 0.5]}}, "backward": {"rev-vdW-DF2_zero_point_change_to_the_top_eV": 0.0, "rev-vdW-DF2_prefactor_over_the_top_at_300_°C_per_s": "1.5e+12", "log10_rate_constant_per_s": {"rev-vdW-DF2": [4.8, 6.1, 7.0], "r²SCAN+rVV10": [4.1, 5.5, 6.5], "optB88-vdW": [5.3, 6.5, 7.3], "RPBE": [3.4, 4.9, 6.0], "range": [1.9, 1.6, 1.3], "range_without_RPBE": [1.2, 1.0, 0.8]}}}, "in_rev-vdW-DF2": {"apart": {"ZrCpCl3*": "Zr to 4 Al and 1 Zr; Cl to 1 Al (×3)", "Al(CH3)2*": "Al to 3 Al and 1 Zr; C to 1 Al", "Al(CH3)2Cl*": "Al to 3 Al and 1 Zr; C to 1 Al; Cl to 1 Al", "ZrCpCl2*": "Zr to 5 Al; Cl to 1 Al (×2)"}, "along_the_path": {"before": {"eV_against_the_top_on_the_structures_mesh": -0.11, "parting_Zr1–Cl12_Å": 2.7, "forming_Cl12–Al15_Å": 3.57, "bonded": "Zr to 4 Al and 1 Zr; Cl to 1 Al (×3); Al to 2 Al and 1 Zr; C to 1 Al"}, "top": {"eV_against_the_top_on_the_structures_mesh": 0.0, "parting_Zr1–Cl12_Å": 3.45, "forming_Cl12–Al15_Å": 3.01, "bonded": "Zr to 3 Al and 1 Zr; Cl to 1 Al (×3); Al to 3 Al and 1 Zr; C to 1 Al"}, "after": {"eV_against_the_top_on_the_structures_mesh": -0.09, "parting_Zr1–Cl12_Å": 4.24, "forming_Cl12–Al15_Å": 2.41, "bonded": "Zr to 3 Al and 1 Zr; Cl to 1 Al (×3); Al to 3 Al and 1 Zr; C to 1 Al"}}, "at_the_top": {"bonds_to_the_slab_Å": {"Zr1–Al(s)": [2.85, 3.34, 3.38], "Zr1–Zr(s)": [3.56], "Cl12–Al(s)": [2.29], "Cl13–Al(s)": [2.44], "Cl14–Al(s)": [2.33], "Al15–Al(s)": [2.7, 2.9, 3.09], "Al15–Zr(s)": [2.79], "C20–Al(s)": [2.16]}, "own_bonds_Å": {"Zr1–C2": 2.53, "Zr1–C4": 2.52, "C2–C4": 1.42, "Zr1–C6": 2.48, "C4–C6": 1.43, "Zr1–C8": 2.52, "C6–C8": 1.42, "Zr1–C10": 2.53, "C2–C10": 1.42, "C8–C10": 1.41, "Zr1–Cl13": 2.55, "Zr1–Cl14": 2.6, "Al15–C16": 1.98, "Al15–C20": 2.27}, "bader_charge_e": -1.7, "bader_charges_e": {"Zr1": 1.57, "C2": -0.13, "C4": -0.17, "C6": -0.17, "C8": -0.13, "C10": -0.13, "Cl12": -0.84, "Cl13": -0.78, "Cl14": -0.8, "Al15": 1.1, "C16": -0.7, "C20": -0.87}, "work_function_eV": {"clean": 4.21, "with_it": 4.05}, "d_band_centre_of_the_bonded_atoms_when_clean_eV": 1.24, "largest_move_of_a_slab_atom_Å": 0.26, "wavenumbers_cm-1": "62i 37 49 59 62 76 89 91 99 113 121 135 138 140 153 162 187 199 211 223 233 243 249 269 287 301 310 375 537 589 590 595 619 630 680 793 801 809 827 828 885 895 1000 1012 1054 1055 1121 1168 1204 1249 1357 1363 1366 1388 1395 1406 1419 1431 2863 2926 2953 2999 3012 3014 3122 3129 3137 3145 3155", "structure_Å": "Zr1 0.00 0.00 1.93; C2 -1.00 -1.76 3.44; H3 -2.03 -2.07 3.26; C4 0.14 -2.35 2.83; H5 0.15 -3.24 2.21; C6 1.28 -1.63 3.30; H7 2.32 -1.81 3.01; C8 0.83 -0.64 4.22; H9 1.46 0.08 4.75; C10 -0.58 -0.71 4.29; H11 -1.22 -0.06 4.88; Cl12 -0.28 3.40 2.43; Cl13 -2.47 0.58 2.08; Cl14 2.29 1.19 2.23; Al15 2.17 4.73 1.28; C16 3.32 4.33 2.84; H17 2.72 4.06 3.73; H18 4.01 3.50 2.63; H19 3.93 5.22 3.11; C20 1.60 6.79 2.05; H21 2.47 7.12 2.64; H22 1.05 6.05 2.68; H23 0.88 7.63 2.03; Zr(s) -0.15 0.86 -1.51; Al(s) 2.09 1.82 -0.01; Al(s) -0.12 -1.85 -0.23; Al(s) -2.56 -0.27 -0.20; Al(s) -0.31 3.29 0.14; Zr(s) 1.98 4.33 -1.47; Al(s) 1.87 7.04 -0.08; Al(s) 4.41 5.52 -0.38"}}, "notes": ["Whatever has over nine atoms other than H is in a wider cell than the rest. Each energy is taken against its own cell's clean slab."], "run_times": ["a search for a fragment's poses with the learned potential PET-MAD (154 atoms): 2,607 s on 16 vCPUs (Intel Xeon).", "a search for a step's saddles with the learned potential PET-MAD (163 atoms): 2,470 s on 16 vCPUs (Intel Xeon).", "rev-vdW-DF2 search for a saddle and its ends in our DFT code, with the learned potential PET-MAD choosing the steps, 2 runs (163 atoms): 1,375 to 2,161 s each on 16 vCPUs (AMD EPYC, Intel Xeon).", "rev-vdW-DF2 relaxation of a slab in our DFT code (140 atoms): 65 s on 16 vCPUs (AMD EPYC).", "rev-vdW-DF2 single point on a slab in our DFT code, with a search for lower electronic states, 3 runs (140 to 163 atoms): 54 to 415 s each on 16 vCPUs (AMD EPYC).", "r²SCAN+rVV10 single point on a slab in our DFT code, with a search for lower electronic states, 2 runs (140 to 163 atoms): 265 to 318 s each on 16 vCPUs (Intel Xeon).", "optB88-vdW single point on a slab in our DFT code, with a search for lower electronic states, 2 runs (140 to 163 atoms): 66 to 87 s each on 16 vCPUs (AMD EPYC, Intel Xeon).", "RPBE single point on a slab in our DFT code, with a search for lower electronic states, 2 runs (140 to 163 atoms): 33 to 74 s each on 16 vCPUs (AMD EPYC).", "searches for saddles and their ends with a learned potential, and not DFT (163 atoms): 38 s on one shared H100.", "rev-vdW-DF2 force constants of an adsorbate by finite differences in our DFT code, 4 runs (163 atoms): 1,409 to 3,522 s each on 16 vCPUs (AMD EPYC, Intel Xeon)."]}